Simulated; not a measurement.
{"formula": "Mg2Al2Te5", "space_group": "P-3m1", "property": "Bader charges", "method": {"name": "r²SCAN+rVV10, with Bader's analysis of the density", "program": "our DFT code", "known_error": "In our tests on over 100 crystals, our DFT code's and VASP's mean charges of an element differed by 0.01 e in the median, and by about 0.3 e at most, in perchlorates, where our DFT code's match a calculation with all the electrons."}, "notes": ["Sites are numbered by element in the order of the structure's list, and are given only where an element's atoms differ by 0.05 e or more.", "A Bader charge is not an oxidation state: in a salt it's usually smaller, and in an alloy it also counts how the atoms share the space.", "Our own script averages the atoms' charges, and gives any maximum of the density on a bond between two like atoms of a non-metal or metalloid to those atoms.", "The values leave out spin–orbit coupling.", "The remaining notes are on the crystal's structure and ground state.", "Without spin–orbit coupling, a narrow gap in r²SCAN+rVV10 of a compound of Sb, Te, Hg or Tl can be too wide as well as too narrow.", "With spin–orbit coupling a gap in r²SCAN+rVV10 is usually too narrow, so it needn't be nearer the real one than the gap without."], "structure": {"cell": {"a": 4.215, "c": 17.465}, "sites": [["Mg", "2d", "1/3", "2/3", 0.099], ["Al", "2d", "1/3", "2/3", 0.6697], ["Te", "1a", 0, 0, 0], ["Te", "2d", "1/3", "2/3", 0.3978], ["Te", "2d", "1/3", "2/3", 0.8139]], "relaxed_in": "r²SCAN+rVV10", "starting_structure": "a calculated one from the Alexandria database"}, "values": {"mean_charges_e": {"Mg": 1.64, "Al": 1.96, "Te": -1.44}, "charges_of_unlike_sites_e": {"Te1": -1.6, "Te2": -1.32, "Te3": -1.49}, "mean_basin_volumes_Å3": {"Mg": 6.6, "Al": 9.0, "Te": 47.5}}, "ground_state": {"method": "r²SCAN+rVV10", "program": "our DFT code", "energy_above_hull_meV_per_atom": 32, "magnetic_order": "none"}, "run_times": {"this_property": ["Our DFT code, r²SCAN+rVV10 single point with Bader charges (9 atoms, 225 k-points): 19 s on 4 vCPUs (AMD EPYC)."]}}